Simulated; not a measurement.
{"material": "amorphous SiO₂/largely crystalline HfO₂ with an oxide layer of 75% Sr and 25% Mo", "family": "dipole layers between amorphous silica and largely crystalline hafnia", "design": {"dopant": "Sr", "codopant": "Mo", "share": 25}, "added_cations_1e14_per_cm2": {"Mo": 1.81, "Sr": 5.44}, "method": "Learned potentials made this structure. NEP89 quenched the two films, and PET-MAD relaxed them, and then, with every mass set to 25 u, melted the middle of the stack at 5000 K, held it at 3200 K for 4.5 ps, cooled it to 1400 K in 9 ps and then to 100 K, and relaxed it. r²SCAN at 500 eV (PAW, Γ point, dipole correction) then relaxed it for up to 12 steps, towards 0.12 eV/Å. Atoms tagged 0 stayed where the potentials put them, and those tagged 2 moved as one body. The undoped stacks' and crystalline oxides' values were calculated beforehand in the DFT code, with the same PAW files. A threshold shift is the vacuum step of a blank, which is the same stack with a layer of HfO₂, less this stack's.", "check_against_measurements": "This method missed its check: for six elements, differences between mean shifts were 0.32 V off, where 0.25 was allowed and predicting no change gives 0.44. That supports a large change's direction, and not its size. The other quantities are unchecked. No measured shift was compared for Mo. Measured with Sr alone, in other stacks: the most negative of five caps of unknown dose (Kirsch et al., Applied Physics Letters, 2008), whose shifts were 0.25 to 0.6 V in size (Sivasubramani et al., VLSI Symposium 2007).", "limits": "There is no silicon channel, gate metal or fixed charge, and the layer was put at the interface by hand. The potentials have no explicit long-range electrostatics. PET-MAD's energies favour large dipoles more than r²SCAN's do, so it probably exaggerates differences between layers. The slab's free faces can set its gap. The melt's height is fixed by an assumed volume for each oxide, which the added thickness mostly repeats.", "note": "This is one small glass. Its step scatters from glass to glass by 0.6 to 1.2 V, depending on the layer, so only the mean of many is a prediction. A state's shares are as the DFT code divides it among the atoms, and another division would give other shares.", "zero_of_the_shifts": "The blank only adds HfO₂ to HfO₂, which should shift nothing, yet its vacuum step lies 0.26 ± 0.05 V from that of the stack with no layer, for an unknown cause. So the zero of these shifts is unsure by about that much, and those from the blank were mostly more negative than the measured ones.", "threshold_shift_of_all_cells_V": {"mean": -0.851, "standard_error": 0.081, "cells": 127, "mean_from_the_stack_with_no_layer": -0.588}, "r2SCAN": {"vacuum_step_hafnia_less_silica_eV": -0.729, "slab_gap_eV": 3.179, "highest_filled_state_shares": {"O": 0.94, "Si": 0.05, "Hf": 0.0, "Sr": 0.01, "Mo": 0.0}, "lowest_empty_state_shares": {"O": 0.38, "Si": 0.0, "Hf": 0.04, "Sr": 0.02, "Mo": 0.56}, "threshold_shift_V": -1.1, "largest_force_left_eV_per_angstrom": 0.065, "dopants": {"Mo": {"effective_coordination_number": 4.24, "oxygen_bond_angstrom": 1.8, "share_of_its_oxygens_on_Si": 0.0, "share_of_its_oxygens_on_Hf": 0.56}, "Sr": {"effective_coordination_number": 5.61, "oxygen_bond_angstrom": 2.564, "share_of_its_oxygens_on_Si": 0.55, "share_of_its_oxygens_on_Hf": 0.48}}, "Si_O_Si_bridges": 41, "oxygens_on_one_Si": 14, "O_O_bonds": 0}, "structure_from_the_learned_potentials": {"cell_angstrom": [10.5, 10.5, 30.0], "elements": "O O Si O O Si O O O O Si Si O Si O O Si Si Si O Si O O O Si Si O O O O Si Si O O O O Si O O O O O Si O Si Si O Si O O O O Si O O O O O O O O Si O Si Si Si O O Si O O O O O Hf O O O O O O Hf Hf Hf Hf O Hf Hf O O O O O O O Hf O Hf O O O O O O Hf O Hf Hf O O Hf O Hf O O O O O Hf Hf Hf O O Hf O O O Hf O O O Hf Hf O O Hf O O O O Hf Hf O O Sr O O O Mo Sr Sr O O Sr O O O Sr O Mo O Sr O O", "tags": "10011100110111100111001010010100011010000001010000110001011001111111010121122121211112211111222221211221122211222122111111112222111221221211222211111111111111111111", "positions_angstrom": [[8.71, 10.082, 12.406], [4.109, 6.675, 7.623], [1.584, 4.051, 8.146], [10.494, 9.34, 10.368], [6.904, 4.393, 11.279], [2.92, 3.443, 10.698], [2.352, 7.379, 5.87], [8.678, 5.124, 7.763], [3.091, 1.859, 10.339], [8.805, 3.372, 9.839], [1.629, 8.667, 6.59], [7.804, 2.107, 18.862], [5.18, 2.153, 15.441], [1.222, 9.535, 9.382], [3.905, 0.019, 14.634], [1.655, 8.47, 8.217], [7.398, 9.168, 8.679], [2.353, 0.664, 14.673], [7.817, 0.826, 12.972], [1.095, 4.917, 14.071], [3.836, 0.393, 6.448], [2.869, 3.189, 7.678], [2.735, 9.812, 10.096], [0.127, 3.354, 7.982], [4.162, 6.521, 12.806], [7.943, 5.652, 6.399], [7.91, 9.407, 5.579], [4.485, 7.867, 13.559], [6.96, 10.434, 7.759], [1.88, 0.604, 13.166], [5.672, 6.67, 8.043], [6.789, 10.482, 6.138], [5.194, 10.15, 5.898], [1.303, 0.556, 8.688], [2.364, 3.609, 12.212], [5.534, 3.272, 6.804], [9.036, 9.038, 11.186], [0.074, 8.82, 6.102], [6.182, 8.06, 8.739], [6.534, 6.389, 6.712], [7.602, 4.289, 5.527], [2.514, 9.981, 6.196], [3.943, 3.288, 6.449], [6.178, 0.453, 13.355], [9.007, 8.393, 6.305], [5.42, 0.694, 14.795], [3.984, 0.674, 8.054], [2.973, 6.073, 6.617], [8.116, 2.613, 7.43], [3.692, 1.853, 5.694], [8.518, 1.263, 14.326], [1.856, 4.19, 9.744], [9.042, 3.619, 8.278], [3.614, 4.779, 5.795], [7.008, 1.477, 5.494], [5.189, 6.287, 11.555], [8.846, 6.849, 5.752], [9.023, 7.557, 11.671], [6.01, 10.337, 16.047], [8.65, 8.45, 7.903], [5.913, 5.393, 9.011], [2.849, 0.748, 9.211], [7.701, 1.935, 11.79], [8.215, 3.431, 11.357], [2.329, 4.988, 13.114], [5.631, 5.047, 10.589], [8.68, 3.403, 18.475], [4.404, 4.008, 10.574], [7.038, 2.917, 6.264], [7.852, 9.542, 10.146], [1.665, 5.462, 7.368], [2.414, 2.174, 15.341], [0.5, 6.017, 24.5], [1.914, 9.778, 20.025], [1.826, 3.881, 19.971], [8.14, 7.758, 22.491], [5.42, 0.763, 22.686], [4.193, 2.549, 20.843], [8.185, 2.506, 24.445], [10.364, 8.428, 17.698], [0.495, 2.517, 24.505], [5.997, 7.37, 19.867], [2.966, 7.98, 20.301], [5.242, 1.48, 17.419], [5.129, 4.128, 19.906], [0.493, 9.52, 24.506], [6.892, 4.258, 24.073], [9.98, 7.564, 19.637], [3.372, 4.768, 19.25], [8.303, 0.727, 19.613], [7.263, 1.559, 17.475], [6.988, 7.607, 18.122], [8.14, 4.256, 22.487], [8.185, 9.503, 24.451], [5.42, 4.263, 22.683], [1.642, 7.768, 24.077], [0.17, 0.765, 22.689], [3.358, 0.707, 20.065], [2.89, 7.774, 22.49], [5.407, 0.632, 19.294], [9.593, 2.524, 20.91], [8.14, 0.755, 22.493], [5.42, 7.766, 22.685], [0.075, 4.582, 19.528], [6.672, 0.296, 20.782], [0.168, 7.768, 22.69], [4.304, 2.514, 22.972], [6.891, 7.758, 24.076], [9.02, 6.128, 18.284], [6.761, 5.402, 19.926], [1.64, 0.768, 24.08], [8.19, 6.002, 24.446], [9.556, 2.512, 22.974], [9.797, 9.324, 20.737], [5.744, 2.511, 24.5], [2.936, 9.519, 24.45], [6.951, 8.958, 20.545], [1.316, 7.025, 19.815], [8.616, 4.387, 20.324], [10.218, 4.375, 17.412], [1.354, 1.597, 17.113], [10.474, 0.7, 18.241], [4.322, 9.57, 20.948], [10.446, 0.674, 20.179], [2.891, 4.266, 22.487], [2.941, 6.018, 24.441], [2.938, 2.521, 24.448], [9.558, 6.012, 22.974], [8.826, 5.18, 16.003], [9.271, 6.188, 20.928], [1.648, 1.904, 20.212], [9.554, 9.515, 22.977], [6.889, 0.758, 24.077], [1.632, 3.472, 17.927], [5.747, 6.012, 24.497], [4.308, 6.015, 22.968], [4.457, 6.295, 20.882], [0.17, 4.263, 22.689], [3.248, 1.068, 18.003], [10.326, 2.699, 16.302], [1.645, 4.265, 24.075], [4.303, 9.515, 22.975], [5.742, 9.511, 24.503], [2.891, 0.772, 22.493], [4.996, 8.149, 16.137], [2.609, 6.342, 12.193], [6.066, 5.784, 16.44], [0.23, 7.879, 14.885], [0.959, 7.674, 16.434], [0.126, 2.578, 13.796], [3.827, 9.846, 12.258], [5.165, 3.345, 18.058], [7.887, 7.736, 15.623], [8.759, 10.414, 16.306], [4.344, 7.895, 18.848], [1.003, 5.913, 16.789], [6.919, 2.752, 20.111], [3.62, 4.281, 16.283], [3.86, 5.2, 13.845], [7.682, 6.436, 16.775], [1.342, 10.482, 15.778], [9.429, 6.167, 13.489], [2.649, 8.068, 16.439], [9.257, 3.99, 12.408]]}, "structure_after_r2SCAN": {"cell_angstrom": [10.5, 10.5, 30.0], "elements": "O O Si O O Si O O O O Si Si O Si O O Si Si Si O Si O O O Si Si O O O O Si Si O O O O Si O O O O O Si O Si Si O Si O O O O Si O O O O O O O O Si O Si Si Si O O Si O O O O O Hf O O O O O O Hf Hf Hf Hf O Hf Hf O O O O O O O Hf O Hf O O O O O O Hf O Hf Hf O O Hf O Hf O O O O O Hf Hf Hf O O Hf O O O Hf O O O Hf Hf O O Hf O O O O Hf Hf O O Sr O O O Mo Sr Sr O O Sr O O O Sr O Mo O Sr O O", "tags": "10011100110111100111001010010100011010000001010000110001011001111111010121122121211112211111222221211221122211222122111111112222111221221211222211111111111111111111", "positions_angstrom": [[8.94, 10.083, 12.358], [4.109, 6.675, 7.623], [1.584, 4.051, 8.146], [10.533, 9.305, 10.319], [6.957, 4.332, 11.283], [2.972, 3.496, 10.692], [2.352, 7.379, 5.87], [8.678, 5.124, 7.763], [3.126, 1.918, 10.311], [8.882, 3.447, 9.844], [1.629, 8.667, 6.59], [8.487, 2.274, 18.723], [5.654, 2.288, 15.368], [1.274, 9.543, 9.38], [4.279, 0.181, 14.498], [1.655, 8.47, 8.217], [7.398, 9.168, 8.679], [2.75, 0.867, 14.508], [8.162, 0.867, 12.962], [1.308, 5.056, 14.088], [3.836, 0.393, 6.448], [2.869, 3.189, 7.678], [2.78, 9.837, 10.102], [0.127, 3.354, 7.982], [4.394, 6.587, 12.812], [7.943, 5.652, 6.399], [7.91, 9.407, 5.579], [4.77, 7.908, 13.58], [6.96, 10.434, 7.759], [2.255, 0.75, 13.014], [5.672, 6.67, 8.043], [6.789, 10.482, 6.138], [5.194, 10.15, 5.898], [1.328, 0.57, 8.703], [2.46, 3.72, 12.21], [5.534, 3.272, 6.804], [9.093, 9.023, 11.136], [0.074, 8.82, 6.102], [6.182, 8.06, 8.739], [6.534, 6.389, 6.712], [7.602, 4.289, 5.527], [2.514, 9.981, 6.196], [3.943, 3.288, 6.449], [6.55, 0.52, 13.326], [9.007, 8.393, 6.305], [5.783, 0.809, 14.737], [3.984, 0.674, 8.054], [2.973, 6.073, 6.617], [8.116, 2.613, 7.43], [3.692, 1.853, 5.694], [8.941, 1.293, 14.276], [1.884, 4.215, 9.738], [9.042, 3.619, 8.278], [3.614, 4.779, 5.795], [7.008, 1.477, 5.494], [5.362, 6.334, 11.526], [8.846, 6.849, 5.752], [9.026, 7.541, 11.604], [6.384, 10.467, 15.999], [8.65, 8.45, 7.903], [5.913, 5.393, 9.011], [2.867, 0.779, 9.226], [8.05, 1.993, 11.807], [8.374, 3.534, 11.386], [2.542, 5.084, 13.133], [5.719, 5.047, 10.593], [9.34, 3.579, 18.354], [4.456, 4.053, 10.587], [7.038, 2.917, 6.264], [7.872, 9.555, 10.142], [1.665, 5.462, 7.368], [2.896, 2.368, 15.16], [1.207, 6.179, 24.39], [2.598, 9.958, 19.932], [2.496, 4.049, 19.806], [8.847, 7.92, 22.381], [6.127, 0.925, 22.576], [4.912, 2.704, 20.738], [8.892, 2.668, 24.336], [10.873, 8.588, 17.573], [1.202, 2.679, 24.395], [6.672, 7.559, 19.846], [3.634, 8.146, 20.197], [5.904, 1.613, 17.35], [5.813, 4.293, 19.8], [1.2, 9.682, 24.396], [7.599, 4.419, 23.963], [10.616, 7.745, 19.54], [4.063, 4.929, 19.116], [9.004, 0.905, 19.491], [7.932, 1.675, 17.356], [7.676, 7.795, 18.1], [8.847, 4.417, 22.378], [8.891, 9.665, 24.342], [6.126, 4.424, 22.573], [2.349, 7.93, 23.967], [0.877, 0.927, 22.579], [4.039, 0.875, 19.967], [3.597, 7.936, 22.38], [6.072, 0.78, 19.21], [10.299, 2.7, 20.799], [8.847, 0.916, 22.383], [6.126, 7.928, 22.575], [0.753, 4.762, 19.384], [7.388, 0.508, 20.677], [0.874, 7.929, 22.58], [5.011, 2.675, 22.862], [7.598, 7.92, 23.966], [9.648, 6.261, 18.206], [7.438, 5.583, 19.859], [2.347, 0.929, 23.97], [8.896, 6.164, 24.336], [10.262, 2.674, 22.864], [10.491, 9.494, 20.638], [6.45, 2.673, 24.39], [3.643, 9.681, 24.34], [7.648, 9.165, 20.473], [1.969, 7.249, 19.648], [9.298, 4.564, 20.204], [10.863, 4.579, 17.28], [1.972, 1.794, 16.995], [11.171, 0.852, 18.153], [4.995, 9.706, 20.84], [11.143, 0.845, 20.083], [3.598, 4.428, 22.377], [3.648, 6.18, 24.331], [3.645, 2.683, 24.339], [10.264, 6.174, 22.864], [9.407, 5.372, 15.928], [9.99, 6.346, 20.822], [2.343, 2.084, 20.105], [10.26, 9.676, 22.868], [7.596, 0.92, 23.967], [2.292, 3.67, 17.767], [6.454, 6.173, 24.387], [5.015, 6.176, 22.858], [5.124, 6.457, 20.782], [0.876, 4.424, 22.579], [3.887, 1.285, 17.9], [10.892, 2.87, 16.239], [2.352, 4.427, 23.965], [5.01, 9.677, 22.866], [6.449, 9.673, 24.394], [3.597, 0.934, 22.384], [5.508, 8.252, 16.189], [2.824, 6.453, 12.233], [6.671, 5.97, 16.413], [0.858, 8.05, 14.76], [1.538, 7.886, 16.339], [0.389, 2.74, 13.75], [4.098, 9.84, 12.202], [5.889, 3.496, 17.966], [8.485, 7.916, 15.556], [9.449, 10.509, 16.244], [5.036, 8.046, 18.758], [1.67, 6.133, 16.688], [7.61, 2.899, 19.997], [4.304, 4.361, 16.219], [4.104, 5.237, 13.803], [8.293, 6.625, 16.734], [1.734, 10.72, 15.628], [9.76, 6.366, 13.481], [3.17, 8.457, 16.442], [9.399, 4.181, 12.404]]}, "run_times": ["melt and quench of 2 cells with the learned potential PET-MAD, 64 runs (164 atoms): 2,013 to 4,847 s each on 4 vCPUs (AMD EPYC, Intel Xeon).", "r²SCAN relaxation, 128 runs (164 atoms): 104 to 1,006 s each on 16 vCPUs (AMD EPYC, Intel Xeon).", "HSE06 single point, 4 runs (164 atoms): 482 to 941 s each on 16 vCPUs (AMD EPYC, Intel Xeon)."]}